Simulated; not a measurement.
{"formula": "Ag5SbS4", "space_group": "Immm", "property": "band gap", "method": {"name": "HSE06, without phonons or spin–orbit coupling, but for the values that name the coupling", "program": "dft", "known_error": "In our tests on 80 compounds of Cu or Ag, HSE06 missed the measured gap by 0.35 eV on average, and was usually too narrow."}, "notes": ["HSE06's band edges were sought on its k-mesh, at points where the ground state's bands lie at or near their edges, and where its own levels pointed to a narrower gap. So a place that symmetry doesn't fix is usually taken from those bands, and is only rough.", "The change that spin–orbit coupling makes to the gap is from HSE06 made self-consistent with it.", "Coordinates of k are in the reciprocal axes of the conventional cell."], "caution": "The crystal's structure or ground state is in some doubt; see the notes after the results.", "values": {"band_gap_eV": 0.44, "gap_type": "indirect", "valence_top_at": "near k = (0.2, 0.5, 0)", "conduction_bottom_at": "zone-boundary point k = (0, 0.5, 0.5)", "least_direct_gap_eV": 1.33, "least_direct_gap_at": "near k = (0, 0.5, 0)", "band_gap_with_spin_orbit_eV": 0.41, "least_direct_gap_with_spin_orbit_eV": 1.3}, "measured": ["Measured on Ag5SbS4 (stephanite, Cmc21): band gap 1.62 eV (powder, diffuse reflectance spectroscopy).", "Measured on Ag5SbS4 (stephanite, Cmc21): band gap 1.6 eV."], "structure": {"cell": {"a": 3.969, "b": 7.39, "c": 14.326}, "sites": [["Ag", "2a", 0, 0, 0], ["Ag", "8l", 0, 0.2689, 0.3212], ["Sb", "2d", 0.5, 0, 0.5], ["S", "4h", 0, 0.2619, 0.5], ["S", "4j", 0.5, 0, 0.3085]], "relaxed_in": "r²SCAN", "starting_structure": "a calculated one from the Alexandria database"}, "ground_state": {"method": "r²SCAN", "program": "dft", "energy_above_hull_meV_per_atom": 107, "band_gap_eV": 0.11, "band_gap_with_spin_orbit_eV": 0.08, "magnetic_order": "none"}, "notes_on_the_results": {"notes": ["The remaining notes are on the crystal's structure and ground state.", "Another structure of this formula, a measured one (COD 9013429) in space group Cmc2_1, lies 98 meV per atom below the crystal."]}, "run_times": {"this_property": ["HSE06 single point with band energies, 2 runs (10 atoms): 19 s (36 k-points, bands at 3 k-points) and 33 s (80 k-points, bands at 6 k-points) on 16 vCPUs (Intel Xeon).", "HSE06 single point (10 atoms, 80 k-points): 21 s on 16 vCPUs (Intel Xeon).", "HSE06+SOC single point with band energies (10 atoms, 36 k-points, bands at 3 k-points): 1.8 min on 16 vCPUs (Intel Xeon).", "Together these used 47 vCPU-minutes."]}}